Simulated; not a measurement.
{"formula": "Ta4FeC2", "space_group": "Cmcm", "property": "orbital make-up of the electronic states", "method": {"name": "r²SCAN, with Löwdin's projections of the states", "program": "our DFT code", "known_error": "In our tests on 61 crystals, our DFT code and VASP agreed within 0.05 eV on a centre and 1 point on a share nine times in ten, but another choice of orbitals often changes a share by 10 to 60% of itself, and typically moves a centre by 0.1 eV, or by 0.3 for an early metal's d and 0.7 for a metal's p."}, "notes": ["Our DFT code projects the states on free atoms' orbitals, made orthogonal by Löwdin's method, and our own script averages over energy, so counts and shares are approximate.", "A shell's centre is the mean energy of the middle 80% of its filled states, over all its element's atoms, and its marks are the means around their 10% and 90% points. Its count includes its share of the bonds, so a formally empty shell has one too.", "Energies are from the Fermi level, and states are counted down to −12 eV, or −17 for Ta 5d and C 2p. A shell may have gaps between its marks, so its centre is a mean and needn't be a level. Weight in a distant band can pull a mark far out, and the centre too.", "Densities of states are of both spins, and are converged to about 5%, except beside narrow peaks and in dips. Those at the Fermi level are averaged over about 0.1 eV, so beside a steep edge they take in its tail.", "The rest of the states lies in shells that aren't named, such as most elements' outer s, or in no orbital, as between the atoms. Most metals' empty p shells aren't projected on, so their neighbours' counts and shares take in part of that weight.", "These states are calculated without spin–orbit coupling, which would split Ta 5d.", "The remaining notes are on the crystal's structure and ground state.", "r²SCAN puts the magnetic metals Cr, Fe and Co too low in energy beside many of their compounds, so one that has been made can seem unstable, most of all where that element is among its competing phases.", "r²SCAN can give a metal moments that are too large, or that the real one lacks, and can choose the wrong order."], "structure": {"cell": {"a": 3.153, "b": 10.592, "c": 11.136}, "sites": [["Ta", "4a", 0, 0, 0], ["Ta", "4c", 0, 0.4278, 0.25], ["Ta", "8f", 0, 0.2697, 0.611], ["Fe", "4c", 0, 0.1092, 0.25], ["C", "8f", 0, 0.3648, 0.0618]], "relaxed_in": "r²SCAN", "starting_structure": "a calculated one from the Alexandria database"}, "values": {"filled_shells": {"Ta 5d": {"electrons_per_atom": 3.9, "centre_eV": -3.37, "lower_mark_eV": -7.8, "upper_mark_eV": -0.9}, "Fe 3d": {"electrons_per_atom": 6.8, "centre_eV": -2.33, "lower_mark_eV": -3.8, "upper_mark_eV": -0.7}, "C 2p": {"electrons_per_atom": 3.3, "centre_eV": -4.8, "lower_mark_eV": -6.8, "upper_mark_eV": -2.4}}, "states_at_the_fermi_level_per_eV_per_atom": 0.42, "mean_states_per_eV_per_atom_in_ranges_from_the_fermi_level": {"−1.5 to 0 eV": 0.49, "−0.3 to 0 eV": 0.42, "0 to 0.3 eV": 0.49, "0 to 1.5 eV": 0.46}, "shares_at_the_fermi_level_percent": {"Ta 5d": 57, "Fe 3d": 29, "C 2p": 6, "the rest": 7}, "states_at_the_fermi_level_per_eV_per_atom_of_its_element": {"Ta 5d": 0.42, "Fe 3d": 0.86, "C 2p": 0.092}}, "ground_state": {"method": "r²SCAN", "program": "our DFT code", "energy_above_hull_meV_per_atom": 104, "magnetic_order": "ferromagnetic"}, "notes_on_the_results": {"notes": ["Within 1.5 eV of the Fermi level the density of states, per eV and atom and averaged over about 0.1 eV, is highest (0.68) at the lower end of that range. Within 1.5 eV of the Fermi level it is lowest (0.37) at +0.75 eV."]}, "run_times": {"this_property": ["Our DFT code, r²SCAN single point with density of states (14 atoms, 576 k-points, 2,904-point k-mesh for the density of states, spin-polarised): 2.9 min on 16 vCPUs (AMD EPYC)."]}}